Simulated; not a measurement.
{"material": "amorphous Hf₀.₉Si₀.₁O₂ on InP", "family": "amorphous insulators on silicon, germanium and other cubic channels", "design": {"channel": "InP", "host": "Hf", "guest": "Si", "share": 0.1, "nitrogen": 0}, "what": "one periodic stack of amorphous Hf₀.₉Si₀.₁O₂ and InP(001), with two interfaces", "formula": "Hf42In48O106P40Si5", "method": "A stack is periodic, with two abrupt interfaces on InP(001), and has no native oxide, interlayer, hydrogen or fixed charge. Both of the channel's faces end in In. The insulator has just enough extra anions to take the electrons of the faces' cut bonds. The insulator was melted and quenched between the faces by the learned potential PET-MAD, with every mass set to 25 u, under restraints that keep the channel whole, its back bonds free of anions, the anions apart and the film unpolarised. Then r²SCAN relaxed it for up to about eight steps at one k-point, with the channel's inner planes held, and lined up the two sides by the potentials at their atoms. The insulator's edges are medians over 6 cells of the glass alone, which PET-MAD quenched and r²SCAN relaxed. They are from PBE0 with 1/ε∞ of exact exchange, in one snapshot of PET-MAD's zero-point and 300 K vibrations. The channel's edges are HSE06's at r²SCAN's lattice, with the valence edge raised as spin–orbit coupling raises r²SCAN's. The code is our DFT code, but for the channel's lattice and spin–orbit shift and the glass's ε∞, which are VASP's.", "check_against_measurements": {"summary": "This method failed its check, against internal photoemission from one group on 12 channels and photoemission from seven groups on silicon. Between channels, a change in the insulator's conduction edge over the channel's valence edge was 0.68 eV off (root mean square), where 0.5 was allowed and predicting no change gives 0.70. A change of insulator was 0.69 eV off for electrons, against 0.64, and 0.87 for holes, against 0.92. Without silica, both were about twice as far off as predicting no change. Against internal photoemission, the conduction edges of insulators other than silica lay 0.5 eV too low on silicon, on average, and 0.5 eV too high on germanium. Barriers for holes were 0.7 eV too high on average, and Al₂O₃'s and HfO₂'s on silicon 0.9 to 2.3 eV too high. Nine of the alloy channels weren't compared, SiGe among them. The channel's gap, which the barrier for electrons subtracts, is unchecked, as are the density, the permittivity and the bonds.", "properties": {}}, "caveats": ["The potential feels no long-range field, and it sets where the ions near the interface end up, and so the interface's dipole. Melting eight pairs again in r²SCAN moved their mean barriers by up to 0.7 eV, and the standard errors leave that out.", "A stack has a gap if r²SCAN gives it over 0.3 eV at its one k-point. The others are averaged in, and the mean is unsound if they are the majority.", "By our own rule, a cell is partly crystallised if its cations' strongest Bragg peak is over half a perfect crystal's. Glassy ones have 0.15 to 0.4 of it, and some lie between.", "The hybrid's gaps of these glasses can miss those of real films by about 2 eV either way. Silica's is 9.9 eV against a measured 8.9 (Afanas'ev and Stesmans, 2000)."], "this_stack": {"electron_barrier_ev": 3.003, "hole_barrier_ev": 2.149, "r2scan_gap_at_one_k_point_ev": 1.894}, "mean_of_all_stacks": {"electron_barrier_ev": 2.869, "hole_barrier_ev": 2.281, "percent_with_a_gap": 100.0}, "partly_crystallised": false, "strongest_bragg_peak_of_the_cations": 0.212, "mean_atom_of_the_channel_faces": {"bonds_to_insulator_anions": 2.438, "bonds_to_insulator_cations": 0.125, "bonds_along_the_face": 0.0, "share_with_under_four_bonds": 0.0}, "largest_force_left_ev_angstrom": 0.098, "quench_ps": 13.8, "structure_from_learned_potential": {"lattice_angstrom": [[11.81, 0.0, 0.0], [0.0, 11.81, 0.0], [0.0, 0.0, 31.899]], "sites_fractional": [["In", 0.0205, 0.0237, 0.4645], ["In", 0.257, 0.2482, 0.4733], ["In", 0.0065, 0.4955, 0.4533], ["In", 0.2437, 0.7504, 0.4738], ["In", 0.4898, 0.9865, 0.4627], ["In", 0.7711, 0.2477, 0.4613], ["In", 0.4925, 0.4835, 0.4581], ["In", 0.7208, 0.7063, 0.4602], ["P", 0.1418, 0.3663, 0.4175], ["P", 0.3751, 0.1278, 0.4208], ["P", 0.1283, 0.8749, 0.4216], ["P", 0.3684, 0.6271, 0.4209], ["P", 0.6312, 0.3641, 0.4168], ["P", 0.8843, 0.1227, 0.4138], ["P", 0.6273, 0.8684, 0.4193], ["P", 0.873, 0.6217, 0.414], ["In", 0.0051, 0.2527, 0.3699], ["In", 0.2502, 0.9992, 0.3726], ["In", 0.003, 0.7568, 0.3717], ["In", 0.2535, 0.503, 0.3709], ["In", 0.4991, 0.2467, 0.3709], ["In", 0.751, 0.998, 0.3713], ["In", 0.4953, 0.7478, 0.3719], ["In", 0.7462, 0.4944, 0.3689], ["P", 0.125, 0.125, 0.3239], ["P", 0.375, 0.375, 0.3239], ["P", 0.125, 0.625, 0.3239], ["P", 0.375, 0.875, 0.3239], ["P", 0.625, 0.125, 0.3239], ["P", 0.875, 0.375, 0.3239], ["P", 0.625, 0.625, 0.3239], ["P", 0.875, 0.875, 0.3239], ["In", 0.0, 0.0, 0.2777], ["In", 0.25, 0.25, 0.2777], ["In", 0.0, 0.5, 0.2777], ["In", 0.25, 0.75, 0.2777], ["In", 0.5, 0.0, 0.2777], ["In", 0.75, 0.25, 0.2777], ["In", 0.5, 0.5, 0.2777], ["In", 0.75, 0.75, 0.2777], ["P", 0.125, 0.375, 0.2314], ["P", 0.375, 0.125, 0.2314], ["P", 0.125, 0.875, 0.2314], ["P", 0.375, 0.625, 0.2314], ["P", 0.625, 0.375, 0.2314], ["P", 0.875, 0.125, 0.2314], ["P", 0.625, 0.875, 0.2314], ["P", 0.875, 0.625, 0.2314], ["In", 0.0, 0.25, 0.1851], ["In", 0.25, 0.0, 0.1851], ["In", 0.0, 0.75, 0.1851], ["In", 0.25, 0.5, 0.1851], ["In", 0.5, 0.25, 0.1851], ["In", 0.75, 0.0, 0.1851], ["In", 0.5, 0.75, 0.1851], ["In", 0.75, 0.5, 0.1851], ["P", 0.125, 0.125, 0.1388], ["P", 0.375, 0.375, 0.1388], ["P", 0.125, 0.625, 0.1388], ["P", 0.375, 0.875, 0.1388], ["P", 0.625, 0.125, 0.1388], ["P", 0.875, 0.375, 0.1388], ["P", 0.625, 0.625, 0.1388], ["P", 0.875, 0.875, 0.1388], ["In", 0.0078, 0.9916, 0.0936], ["In", 0.2525, 0.2488, 0.0933], ["In", 0.9974, 0.5043, 0.0911], ["In", 0.2461, 0.7542, 0.0932], ["In", 0.4981, 0.0022, 0.0921], ["In", 0.7449, 0.2546, 0.0938], ["In", 0.5002, 0.5014, 0.0928], ["In", 0.7519, 0.7468, 0.0906], ["P", 0.1326, 0.3792, 0.0441], ["P", 0.3827, 0.1357, 0.0461], ["P", 0.1512, 0.8947, 0.0466], ["P", 0.3719, 0.6285, 0.0476], ["P", 0.6239, 0.3792, 0.047], ["P", 0.8711, 0.12, 0.0535], ["P", 0.6113, 0.8667, 0.0434], ["P", 0.8849, 0.6329, 0.0419], ["In", 0.0245, 0.2234, 0.0112], ["In", 0.2839, 0.0307, 0.9862], ["In", 0.024, 0.7758, 0.0023], ["In", 0.2647, 0.4998, 0.9983], ["In", 0.4844, 0.2753, 0.9969], ["In", 0.7548, 0.9843, 0.0069], ["In", 0.4743, 0.752, 0.9951], ["In", 0.7465, 0.5059, 0.0016], ["O", 0.1164, 0.993, 0.6302], ["O", 0.4737, 0.2521, 0.7772], ["O", 0.9912, 0.0228, 0.8881], ["O", 0.4013, 0.3696, 0.495], ["Hf", 0.9485, 0.007, 0.6386], ["Hf", 0.1245, 0.8838, 0.8813], ["Hf", 0.2915, 0.2264, 0.6637], ["Hf", 0.411, 0.3495, 0.8204], ["O", 0.1943, 0.6594, 0.7225], ["O", 0.2479, 0.524, 0.9309], ["O", 0.9679, 0.1334, 0.5885], ["O", 0.3062, 0.4387, 0.5926], ["O", 0.8444, 0.472, 0.7308], ["O", 0.8089, 0.1548, 0.8106], ["O", 0.7222, 0.1704, 0.6078], ["Hf", 0.4952, 0.6286, 0.8157], ["O", 0.721, 0.3619, 0.8316], ["Hf", 0.7708, 0.2375, 0.9358], ["O", 0.4238, 0.6603, 0.6266], ["O", 0.3738, 0.9432, 0.7901], ["O", 0.2811, 0.0703, 0.6812], ["Hf", 0.4723, 0.185, 0.9028], ["O", 0.7484, 0.9421, 0.8413], ["O", 0.3365, 0.8426, 0.6993], ["Hf", 0.8639, 0.8446, 0.5435], ["O", 0.1513, 0.9952, 0.5495], ["O", 0.899, 0.8997, 0.9857], ["O", 0.9993, 0.7962, 0.8476], ["Hf", 0.671, 0.989, 0.8904], ["O", 0.371, 0.8753, 0.4856], ["O", 0.8275, 0.3638, 0.5646], ["O", 0.5992, 0.0418, 0.7794], ["O", 0.9925, 0.6498, 0.6906], ["O", 0.9177, 0.1865, 0.9612], ["Si", 0.9298, 0.3908, 0.5333], ["O", 0.6065, 0.8373, 0.9103], ["O", 0.2464, 0.7794, 0.54], ["Hf", 0.881, 0.2666, 0.6146], ["O", 0.8119, 0.8988, 0.658], ["O", 0.7686, 0.6753, 0.6861], ["O", 0.3775, 0.887, 0.9632], ["O", 0.0357, 0.5771, 0.9008], ["O", 0.3696, 0.1645, 0.9497], ["O", 0.078, 0.2387, 0.8257], ["Hf", 0.5924, 0.1805, 0.7445], ["Hf", 0.936, 0.6378, 0.8554], ["Hf", 0.4045, 0.8662, 0.5488], ["O", 0.2738, 0.3961, 0.7872], ["O", 0.1724, 0.9019, 0.7456], ["Hf", 0.0519, 0.8689, 0.7873], ["O", 0.5182, 0.48, 0.5684], ["Hf", 0.2887, 0.0584, 0.8187], ["O", 0.2012, 0.7923, 0.8127], ["Hf", 0.8461, 0.2455, 0.7168], ["O", 0.5296, 0.4639, 0.8004], ["O", 0.9865, 0.2375, 0.7474], ["O", 0.5007, 0.0126, 0.8905], ["Hf", 0.1879, 0.9303, 0.683], ["O", 0.1127, 0.0904, 0.9785], ["O", 0.5989, 0.214, 0.951], ["O", 0.1821, 0.2487, 0.617], ["Hf", 0.4234, 0.8121, 0.6471], ["Hf", 0.4306, 0.4965, 0.6343], ["Hf", 0.9753, 0.1152, 0.8341], ["O", 0.1223, 0.0001, 0.8283], ["Hf", 0.6792, 0.8339, 0.6254], ["O", 0.0782, 0.5883, 0.8139], ["O", 0.1013, 0.1595, 0.4944], ["O", 0.1253, 0.6074, 0.489], ["O", 0.2357, 0.1472, 0.7717], ["O", 0.4247, 0.3055, 0.6347], ["Hf", 0.4101, 0.3361, 0.5571], ["O", 0.9002, 0.9395, 0.4982], ["O", 0.598, 0.4487, 0.6463], ["Hf", 0.2291, 0.6347, 0.8339], ["Hf", 0.9748, 0.0192, 0.9496], ["O", 0.5777, 0.7996, 0.6788], ["O", 0.9597, 0.745, 0.7606], ["O", 0.3098, 0.8827, 0.6057], ["O", 0.33, 0.6218, 0.7819], ["O", 0.9496, 0.5286, 0.5233], ["O", 0.8645, 0.5466, 0.8065], ["Hf", 0.4192, 0.8531, 0.901], ["O", 0.6925, 0.683, 0.6015], ["O", 0.4161, 0.4263, 0.9697], ["O", 0.78, 0.3898, 0.9553], ["O", 0.5106, 0.0023, 0.5291], ["O", 0.5352, 0.2233, 0.574], ["O", 0.9372, 0.9939, 0.7877], ["O", 0.4116, 0.7474, 0.8507], ["O", 0.9606, 0.8824, 0.5943], ["Hf", 0.6437, 0.0878, 0.5572], ["Hf", 0.131, 0.4266, 0.6093], ["O", 0.4901, 0.7489, 0.763], ["Si", 0.1462, 0.6189, 0.9263], ["O", 0.5279, 0.8954, 0.6062], ["O", 0.6577, 0.1727, 0.8747], ["O", 0.8603, 0.2351, 0.8797], ["Hf", 0.1388, 0.2815, 0.7678], ["O", 0.8046, 0.6662, 0.8915], ["O", 0.1514, 0.7675, 0.6488], ["O", 0.0926, 0.4522, 0.7454], ["O", 0.3916, 0.5001, 0.6942], ["O", 0.1994, 0.7167, 0.894], ["Si", 0.1281, 0.6545, 0.677], ["O", 0.6307, 0.545, 0.7256], ["O", 0.9095, 0.1583, 0.6665], ["O", 0.4971, 0.7321, 0.5426], ["O", 0.7687, 0.0391, 0.9401], ["O", 0.0053, 0.9196, 0.6932], ["Hf", 0.2632, 0.4961, 0.7321], ["O", 0.0162, 0.7452, 0.5417], ["O", 0.7356, 0.9362, 0.5742], ["O", 0.1251, 0.6481, 0.9751], ["O", 0.45, 0.6841, 0.9338], ["O", 0.2812, 0.2275, 0.5399], ["O", 0.6587, 0.6436, 0.795], ["Hf", 0.8884, 0.7948, 0.7025], ["O", 0.1717, 0.5326, 0.6595], ["Hf", 0.6012, 0.2713, 0.6357], ["O", 0.6203, 0.5758, 0.4884], ["O", 0.0827, 0.8809, 0.9408], ["O", 0.35, 0.5211, 0.8542], ["O", 0.556, 0.1812, 0.6839], ["Hf", 0.1389, 0.8563, 0.5826], ["O", 0.6482, 0.6298, 0.9727], ["Hf", 0.6356, 0.7208, 0.734], ["O", 0.9037, 0.3527, 0.4849], ["O", 0.6995, 0.3169, 0.7479], ["Hf", 0.3221, 0.8057, 0.7624], ["Hf", 0.7559, 0.9912, 0.78], ["Hf", 0.6511, 0.674, 0.9139], ["O", 0.4665, 0.3541, 0.886], ["O", 0.0478, 0.3394, 0.5537], ["O", 0.2835, 0.9454, 0.8806], ["Hf", 0.4233, 0.5091, 0.9119], ["O", 0.2359, 0.3222, 0.7088], ["O", 0.5622, 0.5741, 0.8769], ["Si", 0.7556, 0.2383, 0.8456], ["Si", 0.0575, 0.6166, 0.5339], ["Hf", 0.7349, 0.5052, 0.6809], ["O", 0.3687, 0.1871, 0.8497], ["O", 0.1111, 0.5676, 0.5759], ["Hf", 0.1243, 0.1583, 0.5588], ["O", 0.7559, 0.7235, 0.5231], ["O", 0.7578, 0.8421, 0.7447], ["O", 0.9839, 0.3864, 0.6353], ["O", 0.7616, 0.107, 0.7306], ["Hf", 0.7075, 0.4715, 0.7831], ["Hf", 0.978, 0.5658, 0.7567], ["O", 0.7072, 0.1507, 0.5082], ["O", 0.7686, 0.3324, 0.6632], ["Hf", 0.6099, 0.6191, 0.5507]]}, "structure_after_r2scan": {"lattice_angstrom": [[11.81, 0.0, 0.0], [0.0, 11.81, 0.0], [0.0, 0.0, 31.899]], "sites_fractional": [["In", 0.0208, 0.0229, 0.4672], ["In", 0.251, 0.2515, 0.4726], ["In", 0.0025, 0.4972, 0.451], ["In", 0.2393, 0.7505, 0.4721], ["In", 0.4849, 0.9862, 0.4608], ["In", 0.768, 0.2469, 0.4595], ["In", 0.4873, 0.482, 0.4573], ["In", 0.7164, 0.7057, 0.4598], ["P", 0.1388, 0.368, 0.4164], ["P", 0.3706, 0.1297, 0.4202], ["P", 0.1248, 0.8766, 0.4213], ["P", 0.3665, 0.6281, 0.4203], ["P", 0.6279, 0.3647, 0.4162], ["P", 0.885, 0.1206, 0.4141], ["P", 0.6259, 0.8694, 0.4188], ["P", 0.8694, 0.6247, 0.4131], ["In", 0.003, 0.2512, 0.37], ["In", 0.2488, 0.9987, 0.3726], ["In", 0.0024, 0.7572, 0.3714], ["In", 0.253, 0.503, 0.3706], ["In", 0.4973, 0.2458, 0.3705], ["In", 0.7515, 0.9982, 0.3714], ["In", 0.4953, 0.7477, 0.3719], ["In", 0.7454, 0.4942, 0.3689], ["P", 0.125, 0.125, 0.3239], ["P", 0.375, 0.375, 0.3239], ["P", 0.125, 0.625, 0.3239], ["P", 0.375, 0.875, 0.3239], ["P", 0.625, 0.125, 0.3239], ["P", 0.875, 0.375, 0.3239], ["P", 0.625, 0.625, 0.3239], ["P", 0.875, 0.875, 0.3239], ["In", 0.0, 0.0, 0.2777], ["In", 0.25, 0.25, 0.2777], ["In", 0.0, 0.5, 0.2777], ["In", 0.25, 0.75, 0.2777], ["In", 0.5, 0.0, 0.2777], ["In", 0.75, 0.25, 0.2777], ["In", 0.5, 0.5, 0.2777], ["In", 0.75, 0.75, 0.2777], ["P", 0.125, 0.375, 0.2314], ["P", 0.375, 0.125, 0.2314], ["P", 0.125, 0.875, 0.2314], ["P", 0.375, 0.625, 0.2314], ["P", 0.625, 0.375, 0.2314], ["P", 0.875, 0.125, 0.2314], ["P", 0.625, 0.875, 0.2314], ["P", 0.875, 0.625, 0.2314], ["In", 0.0, 0.25, 0.1851], ["In", 0.25, 0.0, 0.1851], ["In", 0.0, 0.75, 0.1851], ["In", 0.25, 0.5, 0.1851], ["In", 0.5, 0.25, 0.1851], ["In", 0.75, 0.0, 0.1851], ["In", 0.5, 0.75, 0.1851], ["In", 0.75, 0.5, 0.1851], ["P", 0.125, 0.125, 0.1388], ["P", 0.375, 0.375, 0.1388], ["P", 0.125, 0.625, 0.1388], ["P", 0.375, 0.875, 0.1388], ["P", 0.625, 0.125, 0.1388], ["P", 0.875, 0.375, 0.1388], ["P", 0.625, 0.625, 0.1388], ["P", 0.875, 0.875, 0.1388], ["In", 0.0072, 0.9922, 0.0929], ["In", 0.2523, 0.2485, 0.0925], ["In", 0.996, 0.5061, 0.0911], ["In", 0.2454, 0.7546, 0.0924], ["In", 0.498, 0.0021, 0.0912], ["In", 0.7437, 0.2558, 0.0934], ["In", 0.4995, 0.5016, 0.0922], ["In", 0.7499, 0.7479, 0.0903], ["P", 0.1308, 0.38, 0.0436], ["P", 0.3789, 0.1324, 0.0445], ["P", 0.149, 0.8936, 0.0448], ["P", 0.3709, 0.6283, 0.046], ["P", 0.6209, 0.3779, 0.0456], ["P", 0.8686, 0.12, 0.0523], ["P", 0.6105, 0.8664, 0.0418], ["P", 0.881, 0.6329, 0.0417], ["In", 0.0196, 0.226, 0.0101], ["In", 0.2771, 0.0285, 0.9837], ["In", 0.0159, 0.7773, 0.0016], ["In", 0.2713, 0.49, 0.9982], ["In", 0.4821, 0.2709, 0.9951], ["In", 0.754, 0.9847, 0.0047], ["In", 0.475, 0.7497, 0.9924], ["In", 0.7424, 0.5076, 0.0003], ["O", 0.1038, 0.0019, 0.6259], ["O", 0.4587, 0.2582, 0.7726], ["O", 0.9841, 0.0252, 0.8862], ["O", 0.391, 0.3714, 0.4936], ["Hf", 0.9342, 0.0135, 0.635], ["Hf", 0.1217, 0.8872, 0.8794], ["Hf", 0.2801, 0.2343, 0.6613], ["Hf", 0.3981, 0.3492, 0.8177], ["O", 0.1892, 0.6667, 0.7188], ["O", 0.2461, 0.5354, 0.9338], ["O", 0.9532, 0.1405, 0.5848], ["O", 0.2913, 0.4454, 0.5904], ["O", 0.8339, 0.4686, 0.7237], ["O", 0.8016, 0.1599, 0.8077], ["O", 0.7106, 0.1759, 0.6048], ["Hf", 0.4793, 0.6329, 0.813], ["O", 0.7101, 0.3641, 0.8289], ["Hf", 0.7662, 0.239, 0.9336], ["O", 0.406, 0.6673, 0.6256], ["O", 0.3575, 0.9417, 0.7852], ["O", 0.2649, 0.0794, 0.6785], ["Hf", 0.4644, 0.186, 0.9001], ["O", 0.7405, 0.9494, 0.8382], ["O", 0.3217, 0.8539, 0.6963], ["Hf", 0.8527, 0.8497, 0.5413], ["O", 0.1287, 0.9982, 0.5436], ["O", 0.8968, 0.9004, 0.982], ["O", 0.992, 0.7922, 0.847], ["Hf", 0.6668, 0.9906, 0.8886], ["O", 0.365, 0.8764, 0.4837], ["O", 0.8158, 0.3696, 0.5605], ["O", 0.5881, 0.0493, 0.7766], ["O", 0.9839, 0.66, 0.6878], ["O", 0.914, 0.1908, 0.9592], ["Si", 0.9201, 0.397, 0.5302], ["O", 0.6075, 0.8374, 0.9077], ["O", 0.2372, 0.7843, 0.5378], ["Hf", 0.8665, 0.2729, 0.6114], ["O", 0.7972, 0.9054, 0.6549], ["O", 0.7587, 0.6819, 0.6846], ["O", 0.3764, 0.8874, 0.9618], ["O", 0.0629, 0.571, 0.8841], ["O", 0.3628, 0.1617, 0.9468], ["O", 0.0645, 0.2409, 0.8225], ["Hf", 0.5789, 0.1855, 0.7407], ["Hf", 0.9284, 0.6335, 0.8494], ["Hf", 0.3966, 0.8693, 0.547], ["O", 0.2577, 0.3992, 0.7865], ["O", 0.1526, 0.8976, 0.7424], ["Hf", 0.0384, 0.8674, 0.7866], ["O", 0.5046, 0.4839, 0.5664], ["Hf", 0.2794, 0.0576, 0.8153], ["O", 0.1904, 0.79, 0.8113], ["Hf", 0.8338, 0.257, 0.7131], ["O", 0.5158, 0.466, 0.7983], ["O", 0.9749, 0.245, 0.7427], ["O", 0.4972, 0.0143, 0.8888], ["Hf", 0.1726, 0.9394, 0.6806], ["O", 0.1092, 0.0974, 0.9779], ["O", 0.5931, 0.2146, 0.9481], ["O", 0.1674, 0.256, 0.6158], ["Hf", 0.4096, 0.82, 0.6451], ["Hf", 0.415, 0.5034, 0.6321], ["Hf", 0.9654, 0.1158, 0.8322], ["O", 0.1134, 0.9999, 0.8261], ["Hf", 0.6659, 0.8361, 0.6233], ["O", 0.0613, 0.5941, 0.8038], ["O", 0.0932, 0.1689, 0.4932], ["O", 0.118, 0.6104, 0.4871], ["O", 0.2209, 0.1483, 0.7694], ["O", 0.4117, 0.3118, 0.63], ["Hf", 0.3975, 0.3396, 0.5564], ["O", 0.8875, 0.942, 0.4952], ["O", 0.5822, 0.4556, 0.6438], ["Hf", 0.2041, 0.6307, 0.8327], ["Hf", 0.9732, 0.0239, 0.9477], ["O", 0.5642, 0.8035, 0.6761], ["O", 0.9417, 0.7504, 0.7578], ["O", 0.2984, 0.8922, 0.6024], ["O", 0.3119, 0.6218, 0.7814], ["O", 0.939, 0.5346, 0.5201], ["O", 0.8491, 0.5498, 0.8005], ["Hf", 0.4167, 0.8571, 0.8992], ["O", 0.6787, 0.6819, 0.6015], ["O", 0.4151, 0.4223, 0.967], ["O", 0.7738, 0.3904, 0.954], ["O", 0.5013, 0.005, 0.527], ["O", 0.524, 0.2263, 0.5713], ["O", 0.9275, 0.9951, 0.7854], ["O", 0.42, 0.7577, 0.8486], ["O", 0.9496, 0.8856, 0.592], ["Hf", 0.6332, 0.0915, 0.5547], ["Hf", 0.1167, 0.4343, 0.607], ["O", 0.4711, 0.744, 0.7576], ["Si", 0.1422, 0.6225, 0.9222], ["O", 0.5159, 0.8993, 0.6037], ["O", 0.6512, 0.1743, 0.8722], ["O", 0.8528, 0.2393, 0.877], ["Hf", 0.1263, 0.2842, 0.7651], ["O", 0.8029, 0.6533, 0.8887], ["O", 0.1413, 0.7764, 0.6459], ["O", 0.0803, 0.4568, 0.74], ["O", 0.3768, 0.5004, 0.692], ["O", 0.1999, 0.7251, 0.8932], ["Si", 0.119, 0.6631, 0.6739], ["O", 0.6199, 0.5499, 0.7223], ["O", 0.8957, 0.1658, 0.6631], ["O", 0.4879, 0.7334, 0.5408], ["O", 0.7643, 0.0418, 0.9384], ["O", 0.9907, 0.9292, 0.6889], ["Hf", 0.2506, 0.5004, 0.7309], ["O", 0.0057, 0.752, 0.5374], ["O", 0.7241, 0.9397, 0.572], ["O", 0.0798, 0.6502, 0.9647], ["O", 0.4492, 0.6853, 0.9313], ["O", 0.2704, 0.23, 0.5396], ["O", 0.6431, 0.6488, 0.7921], ["Hf", 0.8744, 0.8044, 0.7002], ["O", 0.1586, 0.5404, 0.6562], ["Hf", 0.5881, 0.2768, 0.6324], ["O", 0.6139, 0.5765, 0.4872], ["O", 0.0905, 0.8963, 0.9395], ["O", 0.337, 0.5294, 0.8537], ["O", 0.5406, 0.1854, 0.68], ["Hf", 0.1277, 0.8622, 0.5794], ["O", 0.6461, 0.6308, 0.9695], ["Hf", 0.6226, 0.7251, 0.7319], ["O", 0.8978, 0.3569, 0.4819], ["O", 0.6836, 0.3229, 0.745], ["Hf", 0.3043, 0.8028, 0.7584], ["Hf", 0.7451, 0.0002, 0.7768], ["Hf", 0.6473, 0.6724, 0.9105], ["O", 0.4546, 0.3551, 0.8825], ["O", 0.0379, 0.3468, 0.551], ["O", 0.2803, 0.9486, 0.877], ["Hf", 0.418, 0.5108, 0.9091], ["O", 0.2258, 0.326, 0.7072], ["O", 0.556, 0.5716, 0.8746], ["Si", 0.7473, 0.2414, 0.8432], ["Si", 0.0464, 0.6227, 0.531], ["Hf", 0.7208, 0.5125, 0.6765], ["O", 0.3634, 0.1851, 0.846], ["O", 0.0967, 0.5758, 0.5738], ["Hf", 0.1121, 0.1631, 0.5577], ["O", 0.7464, 0.7256, 0.5229], ["O", 0.7423, 0.8514, 0.7414], ["O", 0.9682, 0.3942, 0.6322], ["O", 0.7506, 0.1171, 0.728], ["Hf", 0.6895, 0.4733, 0.7807], ["Hf", 0.9624, 0.5684, 0.7496], ["O", 0.6982, 0.1516, 0.5058], ["O", 0.7525, 0.3388, 0.6588], ["Hf", 0.6003, 0.6206, 0.5492]]}, "definitions": "The barrier for holes is the channel's valence edge less the insulator's, and that for electrons is the insulator's conduction edge less the channel's. By our own rule, the glass's valence edge passes over one filled level for every 20 anions, which in oxides usually puts it 0.2 to 0.7 eV under the highest, and with nitrogen can put it further. Its conduction edge passes over up to as many empty levels that are spread over fewer than ten atoms.", "run_times": ["r²SCAN and HSE06 on the channel's crystal in our DFT code (8 atoms): 28 s on 16 vCPUs (AMD EPYC).", "melt, quench and vibrations of the glass with PET-MAD, 6 runs (99 atoms): 1,576 to 2,757 s each on 4 vCPUs (AMD EPYC).", "r²SCAN relaxation of the glass in our DFT code, 6 runs (99 atoms): 158 to 299 s each on 16 vCPUs (AMD EPYC, Intel Xeon).", "levels of the glass in our DFT code, once with HSE06 and twice with dielectric-dependent PBE0, 6 runs (99 atoms): 419 to 753 s each on 16 vCPUs (AMD EPYC, Intel Xeon).", "melt and quench of the insulator on the channel with PET-MAD, 10 runs (241 atoms): 789 to 1,068 s each on 16 vCPUs (AMD EPYC, Intel Xeon).", "r²SCAN relaxation of the stack in our DFT code, 10 runs (241 atoms): 368 to 852 s each on 16 vCPUs (AMD EPYC, Intel Xeon)."]}